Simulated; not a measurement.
{"formula": "Bi2MgInO6", "space_group": "R3", "property": "magnetic ground state among collinear orders", "method": {"name": "r²SCAN", "program": "dft", "known_error": "On insulators without a U in our tests, it told rightly whether a magnet has a net moment or is an antiferromagnet in 124 of 135, missed measured ordered moments by 0.4 μB on average, and gave an order to 9 of 22 that really have none. Its competing phases and elements may have used any of our builds. Put on one zero, their energies agreed within 0.13 meV per atom in nine of ten, but about one magnetic run in fifty ended in another state."}, "notes": ["The moments are spins alone, and a site's is that within a sphere whose radius is about 0.4 of its atom's shortest bond.", "A label such as Bi1 counts that element's sites, in the structure's order.", "The values with spin–orbit coupling rest on a further run, with no atom moved and the spins started along c. All the others leave it out.", "The gap of an oxide of Zn, Cd, In or tetravalent Sn in r²SCAN is often half the real one."], "caution": "Some of these results are doubtful; see the notes after them.", "values": {"magnetic_order": "ferromagnetic", "kind_of_order_is_decided_in_this_method": false, "net_moment_μB_per_formula_unit": 1.0, "magnetisation_T": 0.086, "site_moments_μB": {"Bi1": 0.1, "O1": 0.18, "O2": 0.08}, "with_spin_orbit": {"sizes_of_spin_moments_μB": {"O": {"from": 0.08, "to": 0.19}}, "net_spin_moment_μB_per_formula_unit": 1.0}, "without_it_on_the_same_k_points": {"sizes_of_spin_moments_μB": {"O": {"from": 0.08, "to": 0.18}}, "net_spin_moment_μB_per_formula_unit": 1.0}, "list_of_orders": [{"order": "parallel spins", "energy_meV_per_magnetic_atom": 0}, {"order": "spins opposed in none of the O1–O1 pairs at 2.81 Å and all at 4.88 Å", "energy_meV_per_magnetic_atom": 0.4}, {"order": "spins opposed in 2/3 of the O1–O1 pairs at 2.81 Å and 2/3 at 4.88 Å", "energy_meV_per_magnetic_atom": 1.0}, {"order": "spins opposed in 2/3 of the O1–O1 pairs at 2.81 Å and 1/3 at 4.88 Å", "energy_meV_per_magnetic_atom": 1.4}]}, "structure": {"cell": {"a": 5.666, "c": 14.565}, "sites": [["Bi", "3a", 0, 0, 0], ["Bi", "3a", 0, 0, 0.4911], ["Mg", "3a", 0, 0, 0.7106], ["In", "3a", 0, 0, 0.2133], ["O", "9b", 0.063, 0.6969, 0.2771], ["O", "9b", 0.0782, 0.3586, 0.7733]], "relaxed_in": "r²SCAN", "starting_structure": "a calculated one from the Alexandria database"}, "ground_state": {"method": "r²SCAN", "program": "dft", "energy_above_hull_meV_per_atom": 85}, "notes_on_the_results": {"notes": ["By their coarse meshes of k-points, the list's energies can be several meV off.", "The magnetic order is undecided, since the lowest states are too close to rank with confidence. One of them has opposed spins and no net moment, and the values are for another.", "This is the lowest state found from ten collinear starts. The list's distances and energies, per magnetic atom, are from rougher runs with fewer k-points, on the structure relaxed from parallel spins. With the full k-points, and relaxed only where that promised a gain, the best other state lies 0.4 meV per magnetic atom higher. The gap depends on the order: in r²SCAN and on the same k-points, another state, with opposed spins and no net moment, has a gap that is 0.08 eV wider. In the rougher runs, an opposed order at +1.0 meV per magnetic atom has a gap in r²SCAN that is 0.16 eV wider than parallel spins'. The list leaves out the state without moments, which lies at +29. The atoms that count as magnetic here are half of the Bi and half of the O.", "By the formula's charges, its Bi has a partly filled s shell, so in the real crystal those ions may split into two valences, and have no moments. In our tests the lowest forms of BaBiO₃, SrBiO₃ and BiO₂ had two Bi sites and no moments."]}}